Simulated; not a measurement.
{"formula": "TlIn2TaCl8", "space_group": "P-1", "property": "one free layer's structure and bands, and the energy to peel it off the crystal", "method": {"name": "r²SCAN+rVV10, with HSE06 for the gap that is marked so", "program": "dft", "known_error": "In our tests its exfoliation energies lay within the wide scatter of measurements for three crystals and 35% under the one measurement for a fourth, the gaps of 11 monolayers were on average a fifth narrower than tunnelling spectra give on a substrate (which itself narrows them), and the ionisation energies of three dichalcogenides were within 0.15 eV of the usual values on a substrate, so that with the narrow gaps their affinities came out 0.4 to 0.6 eV too large, while wide-gap BN's ionisation energy was 1.5 eV too small. Those tests were all without HSE06."}, "notes": ["Energies are for each Å² that the layer has in the crystal.", "Here k is in the reciprocal vectors of the layer's cell.", "The layer's other figures leave out spin–orbit coupling.", "The layer was relaxed with about 14 Å of vacuum between its images, keeping its symmetry, and wasn't tested for distortions or unstable vibrations.", "The space group and the ground state are the bulk crystal's, as are the sizes of the errors in the later notes, though their warnings about the method hold for the layer too.", "The remaining notes are on the crystal's structure and ground state.", "The gap of a halide in r²SCAN+rVV10 is typically 25 to 35% too narrow, by our tests."], "caution": "Some of these results are doubtful; see the notes after them.", "values": {"exfoliation_energy_meV_per_Å2": null, "exfoliation_energy_without_relaxing_the_layer_meV_per_Å2": 14.2, "layer_band_gap_eV": null, "layer_spacing_in_the_crystal_Å": 4.48, "shortest_contact_between_layers_Å": 3.33}, "structure": {"free_layer": {"layer_group_in_its_standard_setting": "p-1", "cell": {"a": 8.528, "b": 7.988, "gamma": 96.06}, "columns": ["element", "x", "y", "height_Å"], "atoms": [["Tl", 0.0, 0.0, 0.0], ["In", 0.2346, 0.4928, -0.668], ["In", 0.7654, 0.5072, 0.668], ["Ta", 0.5, 0.0, 0.0], ["Cl", 0.3186, 0.069, -1.645], ["Cl", 0.568, 0.7784, -1.334], ["Cl", 0.9669, 0.6437, -1.302], ["Cl", 0.7001, 0.1868, -1.048], ["Cl", 0.2999, 0.8132, 1.048], ["Cl", 0.0331, 0.3564, 1.302], ["Cl", 0.432, 0.2216, 1.334], ["Cl", 0.6814, 0.931, 1.645]], "relaxed_in": "r²SCAN+rVV10"}, "bulk_crystal": {"cell": {"a": 6.535, "b": 6.618, "c": 8.669, "alpha": 74.52, "beta": 78.36, "gamma": 87.71}, "sites": [["Tl", "1a", 0, 0, 0], ["In", "2i", 0.494, 0.4473, 0.2543], ["Ta", "1b", 0, 0, 0.5], ["Cl", "2i", 0.0199, 0.2778, 0.2562], ["Cl", "2i", 0.1303, 0.2346, 0.6219], ["Cl", "2i", 0.3394, 0.9056, 0.4025], ["Cl", "2i", 0.4081, 0.7541, -0.0102]], "relaxed_in": "r²SCAN+rVV10", "starting_structure": "a calculated one from the Alexandria database"}}, "ground_state": {"method": "r²SCAN+rVV10", "program": "dft", "energy_above_hull_meV_per_atom": 69, "magnetic_order": "none"}, "notes_on_the_results": {"notes": ["The state of the free layer is in doubt, since its cell was still changing at our limit on its steps. So the relaxed layer's figures are unreliable, and none is given as a value. Its structure is given as its runs left it.", "The layer changes its shape when it's freed, with atoms moving by up to 0.6 Å.", "The layer's gap comes out indirect, with its valence top at Γ and its conduction bottom at k = (0.5, 0), but by under 0.1 eV, too little for the method to settle.", "In HSE06, by the DFT code, at the same positions and without spin–orbit coupling, the layer's gap is 1.83 eV, direct or nearly so. The crystal's gap in HSE06 is 1.59 eV.", "In the DFT code's r²SCAN+rVV10, the layer's gap is 1.26 eV with spin–orbit coupling and 1.33 eV without.", "The shortest contact between the crystal's layers is In–Cl, which may be partly a chemical bond, unlike those in the van der Waals crystals of our tests."]}, "run_times": {"this_property": ["r²SCAN+rVV10 single point, 7 runs (12 atoms, 54 k-points): 5 to 14 s each on 16 vCPUs, summing to 64 s.", "r²SCAN+rVV10 single point, 3 runs (12 atoms, 9 k-points, cell with vacuum): 20 to 22 s each on 4 vCPUs (Intel Xeon), summing to 63 s.", "r²SCAN+rVV10 relaxation in a fixed cell, 12 runs (12 atoms, 9 k-points, cell with vacuum): from 8 s (7 steps) to 27 s (9 steps) on 16 vCPUs, summing to 3.1 min.", "r²SCAN+rVV10 single point with band energies, 6 runs (12 atoms, cell with vacuum): from 22 s (9 k-points, bands at 56 k-points) to 46 s (9 k-points, bands at 110 k-points) on 16 vCPUs (Intel Xeon), summing to 3.0 min.", "HSE06 single point with band energies, 2 runs (12 atoms): 25 s (48 k-points, bands at 5 k-points) and 27 s (4 k-points, bands at 6 k-points, cell with vacuum) on 32 vCPUs (Intel Xeon).", "r²SCAN+rVV10+SOC single point with band energies (12 atoms, 9 k-points, bands at 12 k-points, cell with vacuum): 23 s on 16 vCPUs (Intel Xeon).", "Together these used 2.5 vCPU-hours."]}}